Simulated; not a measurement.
{"property": "capture of carriers at a defect's level", "host": "monoclinic HfO₂", "formula": "HfO2", "space_group": "P2_1/c", "defect": "Mg on a site of Hf next to Sr on a site of Hf", "symbol": "Mg_Hf–Sr_Hf", "level": "(-1/-2)", "method": "Every value is calculated by DFT, and not measured, in our plane-wave PAW DFT code. Each is under its method's name: the screened hybrid HSE06; DD-r²SCAN, which is r²SCAN with a share of 1/ε∞ = 0.22 of unscreened exact exchange; the middle-range hybrid HISS; or plain r²SCAN, whose gap is too narrow. The cell has 144 sites, on r²SCAN's lattice, with one mean-value k-point and smooth cutoffs centred on 510 eV (HSE06 and HISS) and 540 eV (DD-r²SCAN and r²SCAN). Each charge's start came from a search of many sites, shapes and spins in r²SCAN and HSE06, on an earlier build. HSE06 relaxed those starts. To find two states that a downhill path joins, one charge's structure is then given the other charge and relaxed. Each method relaxed both states at those spins, and followed each along the line through the minima, with closed shells kept unpolarised. Lower electronic states were searched for at both minima's structures, and not at the other points. The points take a looser SCF tolerance than the default, which moved a test's energy by under 0.2 meV. Where the carrier leaves its orbital on the defect, the difference of the two curves is extended as a straight line. Levels have Kumagai and Oba's correction (Phys. Rev. B 89, 195205), and count from that method's own band edges. The ions beyond the cell are added, as a second vibration that a point charge displaces, to the relaxation energies, Huang–Rhys factors, light, barriers and cross-sections. Cross-sections follow Alkauskas, Yan and Van de Walle (Phys. Rev. B 90, 075202), on each method's anharmonic curves. All take HSE06's electron–phonon coupling with the bands within 26 meV of the edge, uncorrected for the cell's charge, and a point charge's Sommerfeld factor at HSE06's harmonic mean mass. That analysis is by our own code. There is no spin–orbit coupling, dispersion term, vibrational entropy or narrowing of the gap by vibrations.", "lab_check": {"result": "This kind missed most of the marks that were set before it was compared with measurements. Only its levels passed. The figures are HSE06's, mostly for Si, Ge and GaN, and no gate oxide or silicon nitride was checked.", "levels": "Passed in HSE06 and DD-r²SCAN, and missed in the other two. 55 of 57 were found, and missed by 0.13 eV on average (10% of the gap), and by up to 0.67. DD-r²SCAN's missed by 0.13, HISS's by 0.18 and r²SCAN's by 0.28. Differences within a host missed by 0.14 eV, which is 90% of their mean size, though those over 0.2 eV had the right sign in 93% of pairs. The only three in oxides (Ga₂O₃ and ZnO) were all about 0.4 eV too shallow (34 to 71% of their depth). HSE06's gaps of GaN and AlN are 8% too narrow, and the other hybrids' 5 to 16% too wide. Oxides' gaps may be further off.", "relaxation_energies": "Missed. 20 were too large by 0.17 eV on average (53% of the measured mean), as an offset and not a factor, and the other hybrids' were larger still. In GaN about 0.07 eV of that comes from how the measured ones are defined. Changes within a host were good to 28%, and those over 0.1 eV had the right sign in 96% of pairs. Ten phonon energies were 37% too low, largely as they leave out the ions beyond the cell.", "light": "Missed. All 16 energies were too low, by 0.45 eV on average (17%; DD-r²SCAN's missed by 12% and HISS's by 11%) and by up to 1.3 in ZnO, though changes over 0.2 eV within a host all had the right sign. Ten widths in GaN were within 11% on average, but their order was unreliable.", "cross_sections": "Missed badly. 30 of 44 got a value. The 16 that release under three times their relaxation energy were off by a median factor of 10, and by up to 10⁵. The other 14 were off by a median factor of about 6,000, and by up to 10¹⁰ or more, nearly all too low, as were all 7 at attractive centres.", "barriers": "Missed. The cross-sections' own had a value for only 11, which missed by 0.02 eV on average, or as much as their size. Of the 16 classical barriers on the curves, 8 were under 0.1 eV, and the rest were 0.12 to 2.3 eV. So a high barrier or a small cross-section here doesn't show that the real capture is slow."}, "known_error": "A random sample, of 69 levels of 25 defects, was repeated in HSE06 in a cell about twice as large, at one k-point. In gaps over 2 eV the levels moved by 0.3% of the gap on average, the relaxation energies by 1.5% of their mean and the barriers by 5% of theirs. In narrower gaps those were 1.3%, 7% and 27%, the last mostly in a few cases. Cross-sections typically moved under twofold, but at worst by over 10⁵ (in Ge). By the later, fuller set of those repeats, about one in nine distances between the minima, and one in seven Huang–Rhys factors, moved by 10% or more. Searching 26 crossings in all coordinates changed their barriers by about 20% of their mean, and lowered 5 by over 0.1 eV. In a small cell, VASP's HSE06 repeated 172 sums of the two relaxation energies to 0.3% of their mean in the wider gaps, and to 0.5% in the narrower. In one more it ended in another electronic state, and was 55% higher. A barrier that rests on an extended curve is rough. Searching 61 defects again, with three times the random moves, found a lower state at 7 of their 183 stable charges (4%).", "definitions": "Q is the mass-weighted distance along the straight line from the higher charge's minimum (x = 0) to the lower's (x = 1). A charge's relaxation energy is its energy at the other's structure above its own minimum. Its phonon energy is from the cell's curvature along Q about that minimum, and its Huang–Rhys factor counts the phonons in its relaxation. A barrier on the curves is the least classical energy at which the two states meet, with the carrier at its band's edge. Tunnelling or a crossing off the line can make a real activation energy far lower, and a repulsive centre's field adds to it. Marcus's is (released − λ)²/4λ, for the mean relaxation energy λ, where the two are within twofold. A capture is inverted if it releases more than the final charge's relaxation energy. Light's energies are vertical ones, between the level and that band's edge. They're given where they lie in the gap and both charges keep the carrier on the defect, and don't show that it glows. A width is at half height, for a Gaussian. It takes one vibration along the line for all those in the cell, and so is narrower than they would give wherever soft and stiff ones both take part. A cross-section is for direct capture by many phonons alone, into one final structure, and is the coefficient over √(3kT/m), with the density-of-states mass. It leaves out capture through excited or hydrogen-like states, other vibrations, Auger capture and light, so a real one can be far larger. The carrier is taken to be in its band, though many oxides trap holes by themselves. A host's atom between the sites, with an empty site beside it, has sometimes just swung aside by about 1 Å, with its bonds whole. A small v is a vacancy.", "notes_with_values_in_HSE06_unless_they_name_another_method": ["In this host HSE06 traps a hole with no defect, about 0.11 eV from its band's edge. So a defect binds one only by as much as its level is deeper than that.", "Some of these results are doubtful; see the notes after them."], "band_gap_eV": {"HSE06": 5.72, "DD-r²SCAN": 6.58, "HISS": 6.58, "r²SCAN": 4.59}, "level_above_valence_band_eV": {"HSE06": 0.79, "DD-r²SCAN": 1.27, "HISS": 1.32, "r²SCAN": 0.2}, "distance_between_the_minima_u½Å": {"HSE06": 3.0, "DD-r²SCAN": 3.04, "HISS": 3.36, "r²SCAN": 2.46}, "longest_move_of_an_atom_Å": {"HSE06": 0.27, "DD-r²SCAN": 0.16, "HISS": 0.17, "r²SCAN": 0.2}, "part_of_each_relaxation_energy_from_ions_beyond_the_cell_eV": 0.28, "states": [{"charge": -1, "net_spin_μB": 1, "structure_in_HSE06": "One O lies between the sites, with 1 O at 1.46 Å, 1 Mg at 2.00 Å, 2 Hf at 2.13 to 2.79 Å and 1 Sr at 2.75 Å. One Mg lies 0.41 Å from a 7-fold site of Hf, with 6 O at 1.96 to 2.39 Å. One Sr lies 0.43 Å from a 7-fold site of Hf, with 7 O at 2.29 to 2.75 Å. A 3-fold site of O is empty, 1.10 Å from the O, 2.38 Å from the Mg and 1.67 Å from the Sr.", "relaxation_is_a_rough_one_from_an_extended_curve_in": "HSE06, DD-r²SCAN, HISS and r²SCAN", "relaxation_energy_eV": {"HSE06": 0.93, "DD-r²SCAN": 1.16, "HISS": 1.35, "r²SCAN": 0.71}, "phonon_energy_meV": {"HSE06": 29, "DD-r²SCAN": 30, "HISS": 28, "r²SCAN": 19}, "Huang_Rhys_factor": {"HSE06": 26.0, "DD-r²SCAN": 33.0, "HISS": 41.0, "r²SCAN": 26.0}}, {"charge": -2, "net_spin_μB": 0, "structure_in_HSE06": "One O lies between the sites, with 1 O at 1.46 Å, 1 Mg at 1.99 Å, 2 Hf at 2.13 to 2.78 Å and 1 Sr at 2.74 Å. One Mg lies 0.41 Å from a 7-fold site of Hf, with 6 O at 1.96 to 2.37 Å. One Sr lies 0.45 Å from a 7-fold site of Hf, with 8 O at 2.26 to 3.13 Å. A 3-fold site of O is empty, 1.11 Å from the O, 2.38 Å from the Mg and 1.64 Å from the Sr.", "relaxation_energy_eV": {"HSE06": 1.4, "DD-r²SCAN": 1.37, "HISS": 1.44, "r²SCAN": 0.98}, "phonon_energy_meV": {"HSE06": 32, "DD-r²SCAN": 32, "HISS": 31, "r²SCAN": 31}, "Huang_Rhys_factor": {"HSE06": 39.0, "DD-r²SCAN": 37.0, "HISS": 41.0, "r²SCAN": 26.0}}], "electron_capture": {"reaction": "Mg_Hf–Sr_Hf(-1) + e⁻ → Mg_Hf–Sr_Hf(-2)", "centre": "repulsive", "energy_released_eV": {"HSE06": 4.93, "DD-r²SCAN": 5.31, "HISS": 5.26, "r²SCAN": 4.38}, "barrier_on_the_curves_eV": {"DD-r²SCAN": "over 2.5", "HISS": "over 2.5"}, "Marcus's_barrier_eV": {"HSE06": "over 2.5", "DD-r²SCAN": "over 2.5", "HISS": "over 2.5", "r²SCAN": "over 2.5"}, "emitted_light_eV": {"HSE06": 3.52, "DD-r²SCAN": 3.95, "HISS": 3.82, "r²SCAN": 3.4}, "its_width_at_0_K_eV": {"HSE06": 0.6, "DD-r²SCAN": 0.56, "HISS": 0.56, "r²SCAN": 0.58}, "doubts_on_the_cross_section": "In HSE06 the capture releases over three times its relaxation energy, where one vibration gives far too little, and other routes usually take over.", "direct_multiphonon_cross_section_at_300_K_cm²": {"HSE06": "under 1e-24", "DD-r²SCAN": "under 1e-24", "r²SCAN": "under 1e-24"}, "in_HSE06": {"coupling_eV_per_u½Å": 0.0093, "coupling_taken_at": "Mg_Hf–Sr_Hf(-1)", "Sommerfeld_factor_at_300_K": 0.009}}, "hole_capture": {"reaction": "Mg_Hf–Sr_Hf(-2) + h⁺ → Mg_Hf–Sr_Hf(-1)", "centre": "attractive", "energy_released_eV": {"HSE06": 0.79, "DD-r²SCAN": 1.27, "HISS": 1.32, "r²SCAN": 0.2}, "barrier_rests_on_an_extended_curve_in": "HSE06, DD-r²SCAN, HISS and r²SCAN", "barrier_on_the_curves_eV": {"HSE06": 0.01, "DD-r²SCAN": 0.0, "HISS": 0.0, "r²SCAN": 0.09}, "Marcus's_barrier_eV": {"HSE06": 0.03, "DD-r²SCAN": 0.0, "HISS": 0.0, "r²SCAN": 0.12}, "absorbed_light_that_frees_the_carrier_eV": {"HSE06": 2.2, "DD-r²SCAN": 2.63, "HISS": 2.76, "r²SCAN": 1.19}, "doubts_on_the_cross_section": "A value over 1.4e-14 cm² passes what s-wave scattering allows at 300 K, so it only shows that the capture is very fast.", "direct_multiphonon_cross_section_at_300_K_cm²": {"HSE06": 3e-12, "DD-r²SCAN": 3.2e-12, "r²SCAN": 7.8e-14}, "its_range_among_the_hybrids_in_decades": 0.0, "in_HSE06": {"coupling_eV_per_u½Å": 0.056, "coupling_taken_at": "Mg_Hf–Sr_Hf(-1)", "Sommerfeld_factor_at_300_K": 30.0, "coefficient_at_300_K_cm³_per_s": 2e-05, "cross_section_cm²": {"150 K": 6.8e-12, "450 K": 1.8e-12}, "its_activation_energy_near_300_K_eV": -0.03}}, "agreement_between_methods": {"the_level_lies": {"in the gap's lower half": "HSE06, DD-r²SCAN, HISS and r²SCAN"}, "the_lower_barrier_on_the_curves_is": {"the hole's": "HSE06, DD-r²SCAN, HISS and r²SCAN"}, "the_electron's_capture_is": {"inverted": "HSE06, DD-r²SCAN, HISS and r²SCAN"}, "the_hole's_capture_is": {"not inverted": "HSE06, HISS and r²SCAN", "inverted": "DD-r²SCAN"}, "range_of_λ_among_the_hybrids_as_percent_of_its_mean": 18}, "atoms_in_HSE06": {"orbital_that_takes_the_carrier": "By Löwdin's projections at x = 0.5 and one k-point, which can make like atoms differ, it has 55% on O8 (mostly p) and 19% on O13 (mostly p), and 8% on the half of the atoms that is furthest from the defect.", "bonds_and_near_distances_that_change_most_Å_from_-1_to_-2": ["O8–O13 2.37 → 2.73", "Hf2–O8 2.223 → 2.051", "O8–Hf3 2.064 → 1.951", "O14–Hf3 2.168 → 2.275", "O13–Hf4 2.202 → 2.114", "O8–Sr1 2.347 → 2.263", "O15–Hf3 2.093 → 2.175"], "columns": "atom | place at x = 0, in Å from the defect's middle | move to x = 1, in Å | moments at x = 0 and 1, in μB | Bader charges likewise", "nearest_atoms": ["O1 | -0.83 0.05 -0.54 | -0.01 -0.01 -0.01 | 0.00 0.00 | -0.77 -0.77", "Mg1 | -0.96 -1.52 0.68 | -0.01 0.01 0.01 | 0.00 0.00 | 1.76 1.76", "Sr1 | 1.60 1.14 0.11 | -0.02 -0.02 0.00 | 0.03 0.00 | 1.63 1.62", "O2 | -2.10 0.00 -1.25 | -0.01 0.00 0.00 | 0.00 0.00 | -0.78 -0.78", "O3 | 0.87 -2.23 0.71 | -0.01 0.01 0.00 | 0.00 0.00 | -1.42 -1.43", "O4 | -2.12 -2.80 1.69 | 0.00 -0.01 0.00 | 0.00 0.00 | -1.45 -1.45", "O5 | -0.13 -0.42 2.23 | 0.00 0.01 0.01 | 0.00 0.00 | -1.42 -1.42", "Hf1 | -0.55 1.05 -2.40 | -0.01 0.01 0.01 | 0.00 0.00 | 2.72 2.71", "O6 | -1.69 -2.65 -0.99 | 0.00 0.00 0.00 | 0.00 0.00 | -1.44 -1.44", "O8 | 0.78 3.29 0.60 | -0.09 -0.19 0.17 | 0.66 0.00 | -0.93 -1.35", "O9 | 1.10 2.04 -2.04 | 0.00 0.01 -0.01 | 0.00 0.00 | -1.35 -1.35", "O10 | -2.65 -0.03 1.50 | 0.01 -0.01 -0.01 | 0.00 0.00 | -1.42 -1.43", "O11 | 3.08 -0.27 -1.21 | 0.02 -0.01 -0.01 | 0.01 0.00 | -1.40 -1.40", "O12 | 0.33 2.07 3.25 | -0.03 0.00 0.10 | 0.02 0.00 | -1.37 -1.37", "Hf2 | 1.50 3.64 2.67 | -0.04 -0.06 -0.06 | 0.01 0.00 | 2.76 2.76", "Hf3 | -1.13 4.06 0.45 | 0.14 -0.02 0.01 | -0.01 0.00 | 2.74 2.74", "O13 | 0.23 5.44 -0.23 | -0.06 0.13 -0.02 | 0.23 0.00 | -1.24 -1.36", "O14 | -2.13 5.08 -1.18 | -0.01 0.00 -0.02 | 0.00 0.00 | -1.41 -1.42", "O15 | -2.61 5.16 1.44 | 0.03 -0.01 0.00 | 0.00 0.00 | -1.41 -1.42", "Hf4 | -0.53 6.15 -2.17 | 0.00 0.01 0.01 | 0.01 0.00 | 2.76 2.75"]}, "curves_in_HSE06": {"columns": "x | Q in u½Å | the cell's energy in eV above its own minimum, of Mg_Hf–Sr_Hf(-1) | of Mg_Hf–Sr_Hf(-2). Brackets mark a point that the curve leaves out, as one charge's electrons are changing their state there or before it, and a dash one that wasn't obtained.", "points": ["-1.57 | -4.70 | 2.620 | (7.664)", "-1.17 | -3.52 | 1.414 | 5.470", "-0.79 | -2.36 | 0.612 | 3.652", "-0.41 | -1.22 | 0.157 | 2.235", "0.00 | 0.00 | 0.000 | 1.118", "0.25 | 0.75 | 0.055 | 0.624", "0.50 | 1.50 | 0.205 | 0.275", "0.75 | 2.25 | 0.400 | 0.068", "1.00 | 3.00 | (0.492) | 0.000", "1.36 | 4.07 | (0.632) | 0.136", "1.75 | 5.25 | (1.067) | 0.594", "2.16 | 6.48 | (1.836) | 1.393", "2.60 | 7.79 | (3.001) | 2.593"]}, "host_crystal": {"primitive_cell_Å": ["5.1136 0.0000 -0.0068", "0.0000 5.1816 0.0000", "-0.8647 0.0000 5.2237"], "supercell_matrix": [[-1, 2, -1], [1, 2, 1], [2, -1, -1]], "nearest_image_Å": 12.4, "means_over_directions_in_r²SCAN": {"optical_permittivity": 4.55, "static_permittivity": 17.6, "mean_longitudinal_optical_phonon_meV": 83}, "masses_of_one_band_and_valley_in_HSE06": {"electron": {"density_of_states": 1.6, "harmonic_mean": 1.3}, "hole": {"density_of_states": 3.1, "harmonic_mean": 2.7}}}, "notes_on_the_results": {"notes_with_values_in_HSE06_unless_they_name_another_method": ["This Mg_Hf–Sr_Hf(-1) lies 0.32 eV above the lowest that was found at that charge, and so is metastable. The level between the two charges' lowest states is at 1.11 eV from the valence band's edge.", "Mg_Hf–Sr_Hf(-1) is never the lowest charge (a negative U), by at least 0.11 eV: 0 and -2 are equal at 1.22 eV from the valence band's edge.", "In HISS an atom ended over 0.25 Å from its start, so the values are for another structure than HSE06's."]}, "run_times": ["HSE06 relaxation and search for lower electronic states in our DFT code, 4 runs (144 atoms): 31 to 63 s each on one H100.", "HSE06 in our DFT code: both charges' relaxations, the points of both curves, and the searches for lower electronic states (144 atoms): 275 s on one H100.", "HSE06 relaxation of the perfect supercell, and band edges in the primitive cell, in our DFT code (144 atoms): 19 s on one H200.", "HSE06 electron–phonon couplings with the band edges in our DFT code (144 atoms): 125 s on one H100.", "DD-r²SCAN in our DFT code: both charges' relaxations, the points of both curves, and the searches for lower electronic states (144 atoms): 345 s on one H100.", "DD-r²SCAN relaxation of the perfect supercell, and band edges in the primitive cell, in our DFT code (144 atoms): 17 s on one H200.", "HISS in our DFT code: both charges' relaxations, the points of both curves, and the searches for lower electronic states (144 atoms): 362 s on one H100.", "HISS relaxation of the perfect supercell, and band edges in the primitive cell, in our DFT code (144 atoms): 49 s on one H200.", "r²SCAN in our DFT code: both charges' relaxations, the points of both curves, and the searches for lower electronic states (144 atoms): 1,369 s on 32 vCPUs (AMD EPYC 9755).", "r²SCAN relaxation of the perfect supercell, and band edges in the primitive cell, in our DFT code (144 atoms): 20 s on 32 vCPUs (AMD EPYC)."]}